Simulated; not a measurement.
{"material": "amorphous B₀.₉Y₀.₁O₁.₅ on InSb", "family": "amorphous insulators on silicon, germanium and other cubic channels", "design": {"channel": "InSb", "host": "B", "guest": "Y", "share": 0.1, "nitrogen": 0}, "what": "one periodic stack of amorphous B₀.₉Y₀.₁O₁.₅ and InSb(001), with two interfaces", "formula": "In48Y9B81O147Sb40", "method": "A stack is periodic, with two abrupt interfaces on InSb(001), and has no native oxide, interlayer, hydrogen or fixed charge. Both of the channel's faces end in In. The insulator has just enough extra anions to take the electrons of the faces' cut bonds. The insulator was melted and quenched between the faces by the learned potential PET-MAD, with every mass set to 25 u, under restraints that keep the channel whole, its back bonds free of anions, the anions apart and the film unpolarised. Then r²SCAN relaxed it for up to about eight steps at one k-point, with the channel's inner planes held, and lined up the two sides by the potentials at their atoms. The insulator's edges are medians over 6 cells of the glass alone, which PET-MAD quenched and r²SCAN relaxed. They are from PBE0 with 1/ε∞ of exact exchange, in one snapshot of PET-MAD's zero-point and 300 K vibrations. The channel's edges are HSE06's at r²SCAN's lattice, with the valence edge raised as spin–orbit coupling raises r²SCAN's. The code is our DFT code, but for the channel's lattice and spin–orbit shift and the glass's ε∞, which are VASP's.", "check_against_measurements": {"summary": "This method failed its check, against internal photoemission from one group on 12 channels and photoemission from seven groups on silicon. Between channels, a change in the insulator's conduction edge over the channel's valence edge was 0.68 eV off (root mean square), where 0.5 was allowed and predicting no change gives 0.70. A change of insulator was 0.69 eV off for electrons, against 0.64, and 0.87 for holes, against 0.92. Without silica, both were about twice as far off as predicting no change. Against internal photoemission, the conduction edges of insulators other than silica lay 0.5 eV too low on silicon, on average, and 0.5 eV too high on germanium. Barriers for holes were 0.7 eV too high on average, and Al₂O₃'s and HfO₂'s on silicon 0.9 to 2.3 eV too high. Nine of the alloy channels weren't compared, SiGe among them. The channel's gap, which the barrier for electrons subtracts, is unchecked, as are the density, the permittivity and the bonds.", "properties": {}}, "caveats": ["The potential feels no long-range field, and it sets where the ions near the interface end up, and so the interface's dipole. Melting eight pairs again in r²SCAN moved their mean barriers by up to 0.7 eV, and the standard errors leave that out.", "A stack has a gap if r²SCAN gives it over 0.3 eV at its one k-point. The others are averaged in, and the mean is unsound if they are the majority.", "By our own rule, a cell is partly crystallised if its cations' strongest Bragg peak is over half a perfect crystal's. Glassy ones have 0.15 to 0.4 of it, and some lie between.", "The hybrid's gaps of these glasses can miss those of real films by about 2 eV either way. Silica's is 9.9 eV against a measured 8.9 (Afanas'ev and Stesmans, 2000)."], "caution": "Some of these results are doubtful; see the notes after them.", "this_stack": {"electron_barrier_ev": 5.695, "hole_barrier_ev": 3.494, "r2scan_gap_at_one_k_point_ev": 0.928}, "mean_of_all_stacks": {"electron_barrier_ev": 4.911, "hole_barrier_ev": 4.281, "percent_with_a_gap": 100.0}, "partly_crystallised": false, "strongest_bragg_peak_of_the_cations": 0.101, "mean_atom_of_the_channel_faces": {"bonds_to_insulator_anions": 2.625, "bonds_to_insulator_cations": 0.062, "bonds_along_the_face": 0.0, "share_with_under_four_bonds": 0.0}, "largest_force_left_ev_angstrom": 0.206, "quench_ps": 14.4, "structure_from_learned_potential": {"lattice_angstrom": [[13.113, 0.0, 0.0], [0.0, 13.113, 0.0], [0.0, 0.0, 37.052]], "sites_fractional": [["In", 0.0405, 1.0, 0.4349], ["In", 0.2617, 0.3028, 0.4457], ["In", 0.9764, 0.4837, 0.4364], ["In", 0.3033, 0.7545, 0.4479], ["In", 0.5004, 0.9942, 0.4358], ["In", 0.7414, 0.235, 0.4371], ["In", 0.5028, 0.483, 0.4404], ["In", 0.8198, 0.729, 0.4579], ["Sb", 0.1234, 0.377, 0.3951], ["Sb", 0.3688, 0.1364, 0.3982], ["Sb", 0.1512, 0.8536, 0.3987], ["Sb", 0.3871, 0.6179, 0.3975], ["Sb", 0.6304, 0.372, 0.3952], ["Sb", 0.8847, 0.1136, 0.3987], ["Sb", 0.6404, 0.8609, 0.4037], ["Sb", 0.8708, 0.6278, 0.3944], ["In", 0.9981, 0.245, 0.3536], ["In", 0.2559, 0.0041, 0.3548], ["In", 0.0057, 0.7542, 0.3538], ["In", 0.2503, 0.5025, 0.3529], ["In", 0.497, 0.245, 0.3535], ["In", 0.7434, 0.9933, 0.3558], ["In", 0.5104, 0.7605, 0.3549], ["In", 0.748, 0.5001, 0.3518], ["Sb", 0.125, 0.125, 0.3097], ["Sb", 0.375, 0.375, 0.3097], ["Sb", 0.125, 0.625, 0.3097], ["Sb", 0.375, 0.875, 0.3097], ["Sb", 0.625, 0.125, 0.3097], ["Sb", 0.875, 0.375, 0.3097], ["Sb", 0.625, 0.625, 0.3097], ["Sb", 0.875, 0.875, 0.3097], ["In", 0.0, 0.0, 0.2654], ["In", 0.25, 0.25, 0.2654], ["In", 0.0, 0.5, 0.2654], ["In", 0.25, 0.75, 0.2654], ["In", 0.5, 0.0, 0.2654], ["In", 0.75, 0.25, 0.2654], ["In", 0.5, 0.5, 0.2654], ["In", 0.75, 0.75, 0.2654], ["Sb", 0.125, 0.375, 0.2212], ["Sb", 0.375, 0.125, 0.2212], ["Sb", 0.125, 0.875, 0.2212], ["Sb", 0.375, 0.625, 0.2212], ["Sb", 0.625, 0.375, 0.2212], ["Sb", 0.875, 0.125, 0.2212], ["Sb", 0.625, 0.875, 0.2212], ["Sb", 0.875, 0.625, 0.2212], ["In", 0.0, 0.25, 0.177], ["In", 0.25, 0.0, 0.177], ["In", 0.0, 0.75, 0.177], ["In", 0.25, 0.5, 0.177], ["In", 0.5, 0.25, 0.177], ["In", 0.75, 0.0, 0.177], ["In", 0.5, 0.75, 0.177], ["In", 0.75, 0.5, 0.177], ["Sb", 0.125, 0.125, 0.1327], ["Sb", 0.375, 0.375, 0.1327], ["Sb", 0.125, 0.625, 0.1327], ["Sb", 0.375, 0.875, 0.1327], ["Sb", 0.625, 0.125, 0.1327], ["Sb", 0.875, 0.375, 0.1327], ["Sb", 0.625, 0.625, 0.1327], ["Sb", 0.875, 0.875, 0.1327], ["In", 0.9953, 0.0052, 0.0888], ["In", 0.2574, 0.2395, 0.0896], ["In", 0.9966, 0.5087, 0.0878], ["In", 0.2577, 0.7401, 0.0877], ["In", 0.4928, 0.0065, 0.0903], ["In", 0.751, 0.2496, 0.0912], ["In", 0.487, 0.516, 0.089], ["In", 0.7503, 0.7518, 0.0871], ["Sb", 0.1287, 0.3694, 0.0497], ["Sb", 0.3582, 0.1035, 0.0435], ["Sb", 0.1271, 0.8757, 0.0489], ["Sb", 0.3553, 0.6062, 0.0383], ["Sb", 0.6337, 0.392, 0.0532], ["Sb", 0.8565, 0.1217, 0.0439], ["Sb", 0.6148, 0.8829, 0.0459], ["Sb", 0.8778, 0.6335, 0.0412], ["In", 0.9729, 0.2714, 0.012], ["In", 0.2448, 0.9358, 0.9886], ["In", 0.0025, 0.7717, 0.998], ["In", 0.2486, 0.4021, 0.9887], ["In", 0.4984, 0.2531, 0.0264], ["In", 0.6956, 0.0364, 0.9993], ["In", 0.4866, 0.748, 0.0068], ["In", 0.7595, 0.4888, 0.003], ["B", 0.4402, 0.7413, 0.7215], ["O", 0.4353, 0.0552, 0.8916], ["O", 0.4128, 0.3596, 0.463], ["O", 0.388, 0.8485, 0.9748], ["O", 0.2049, 0.4322, 0.7647], ["O", 0.0383, 0.2509, 0.9625], ["O", 0.5502, 0.5504, 0.4858], ["Y", 0.5459, 0.559, 0.605], ["O", 0.9029, 0.1337, 0.5311], ["B", 0.4559, 0.2979, 0.4889], ["O", 0.8499, 0.8269, 0.6298], ["O", 0.8982, 0.1681, 0.8723], ["O", 0.545, 0.9528, 0.765], ["Y", 0.4225, 0.5151, 0.7011], ["O", 0.2586, 0.4519, 0.5904], ["O", 0.4532, 0.8142, 0.9143], ["B", 0.2256, 0.1933, 0.5828], ["O", 0.0529, 0.6881, 0.5143], ["O", 0.076, 0.8837, 0.8033], ["B", 0.8209, 0.8961, 0.5455], ["B", 0.0232, 0.1684, 0.9425], ["O", 0.2724, 0.1829, 0.5505], ["O", 0.376, 0.9708, 0.786], ["O", 0.8844, 0.3884, 0.9871], ["O", 0.0764, 0.9633, 0.5574], ["B", 0.9023, 0.2966, 0.484], ["B", 0.3813, 0.276, 0.9598], ["O", 0.9862, 0.106, 0.6662], ["B", 0.2911, 0.236, 0.799], ["B", 0.0229, 0.0128, 0.6516], ["B", 0.3468, 0.3145, 0.6717], ["B", 0.0669, 0.8607, 0.5674], ["O", 0.5236, 0.5838, 0.5482], ["B", 0.8264, 0.8362, 0.7903], ["B", 0.7735, 0.0892, 0.661], ["B", 0.2415, 0.2036, 0.6455], ["O", 0.2575, 0.7507, 0.6508], ["Y", 0.4403, 0.6086, 0.7971], ["B", 0.6495, 0.4608, 0.6628], ["O", 0.2636, 0.0976, 0.9051], ["B", 0.0588, 0.0119, 0.5266], ["O", 0.6013, 0.4714, 0.8038], ["O", 0.3046, 0.5938, 0.5537], ["O", 0.1425, 0.7984, 0.5521], ["B", 0.6874, 0.2424, 0.7827], ["O", 0.726, 0.6811, 0.9283], ["O", 0.6018, 0.29, 0.7952], ["O", 0.2749, 0.185, 0.4871], ["O", 0.8112, 0.2439, 0.4927], ["O", 0.3969, 0.5233, 0.6259], ["O", 0.2024, 0.0074, 0.7963], ["O", 0.4858, 0.0846, 0.4821], ["B", 0.8144, 0.3385, 0.8197], ["O", 0.1806, 0.0565, 0.9627], ["Y", 0.6731, 0.9913, 0.7351], ["O", 0.7773, 0.435, 0.8166], ["B", 0.793, 0.5653, 0.6449], ["B", 0.3023, 0.0394, 0.7923], ["O", 0.9628, 0.7156, 0.663], ["O", 0.0443, 0.22, 0.841], ["O", 0.2079, 0.3997, 0.4867], ["O", 0.8005, 0.939, 0.7845], ["B", 0.6642, 0.8446, 0.5099], ["O", 0.3893, 0.9068, 0.5251], ["O", 0.4911, 0.8058, 0.5626], ["Y", 0.6846, 0.0456, 0.5828], ["O", 0.091, 0.6589, 0.9597], ["B", 0.6091, 0.9755, 0.8412], ["B", 0.1071, 0.2667, 0.8165], ["O", 0.8406, 0.5313, 0.6754], ["O", 0.0709, 0.5218, 0.4856], ["B", 0.7844, 1.0, 0.8157], ["B", 0.5828, 0.7822, 0.8364], ["B", 0.6997, 0.6867, 0.7952], ["O", 0.9773, 0.5284, 0.8763], ["O", 0.3508, 0.3687, 0.8746], ["O", 0.0721, 0.321, 0.7884], ["B", 0.9421, 0.887, 0.493], ["B", 0.1604, 0.7353, 0.9494], ["O", 0.8132, 0.5557, 0.8974], ["O", 0.1604, 0.4939, 0.5393], ["B", 0.8841, 0.7312, 0.6402], ["O", 0.9925, 0.2647, 0.4996], ["B", 0.5608, 0.1528, 0.4753], ["O", 0.8959, 0.8196, 0.9615], ["O", 0.3314, 0.9458, 0.9279], ["B", 0.4257, 0.7755, 0.8807], ["B", 0.1069, 0.3994, 0.7659], ["O", 0.3813, 0.9384, 0.6853], ["O", 0.2154, 0.8522, 0.7628], ["O", 0.3058, 0.2171, 0.6739], ["O", 0.3277, 0.7282, 0.7917], ["O", 0.5948, 0.6945, 0.9725], ["B", 0.3444, 0.9392, 0.494], ["B", 0.9384, 0.435, 0.9591], ["O", 0.2096, 0.2494, 0.8241], ["O", 0.2421, 0.7206, 0.9274], ["B", 0.703, 0.4971, 0.8037], ["O", 0.1504, 0.7242, 0.8724], ["B", 0.482, 0.8614, 0.5317], ["O", 0.014, 0.5019, 0.97], ["O", 0.2356, 0.7043, 0.5076], ["O", 0.6103, 0.0068, 0.8794], ["B", 0.8066, 0.1675, 0.5206], ["O", 0.1109, 0.4025, 0.8784], ["O", 0.0972, 0.1461, 0.9161], ["B", 0.2283, 0.0906, 0.4775], ["O", 0.4962, 0.7977, 0.6973], ["B", 0.1123, 0.6631, 0.845], ["B", 0.9451, 0.2384, 0.8504], ["O", 0.1103, 0.9723, 0.6621], ["B", 0.1518, 0.4667, 0.5037], ["O", 0.3711, 0.8943, 0.4613], ["O", 0.4011, 0.2747, 0.5197], ["B", 0.3938, 0.8651, 0.9384], ["O", 0.7202, 0.9055, 0.5342], ["O", 0.1297, 0.5604, 0.8468], ["O", 0.3282, 0.7489, 0.8727], ["O", 0.0374, 0.4478, 0.7456], ["B", 0.2633, 0.6665, 0.6669], ["B", 0.5551, 0.8163, 0.5918], ["O", 0.9116, 0.4235, 0.9244], ["O", 0.6904, 0.0339, 0.8227], ["O", 0.4042, 0.6492, 0.5034], ["B", 0.9921, 0.1739, 0.5183], ["O", 0.494, 0.7571, 0.8543], ["B", 0.3468, 0.0336, 0.9076], ["O", 0.2759, 0.1637, 0.6131], ["O", 0.7893, 0.6752, 0.7091], ["B", 0.3172, 0.215, 0.5206], ["Y", 0.2223, 0.2908, 0.8878], ["O", 0.6392, 0.8651, 0.8393], ["Y", 0.6667, 0.8567, 0.6528], ["O", 0.0766, 0.1143, 0.5219], ["O", 0.4734, 0.6531, 0.7362], ["O", 0.1595, 0.0962, 0.4514], ["O", 0.4471, 0.2002, 0.948], ["O", 0.8105, 0.9802, 0.9582], ["O", 0.0193, 0.9615, 0.4956], ["O", 0.3777, 0.4822, 0.7622], ["B", 0.8166, 0.7769, 0.7123], ["B", 0.0178, 0.799, 0.8084], ["O", 0.51, 0.9911, 0.8267], ["O", 0.2764, 0.5861, 0.685], ["O", 0.1271, 0.2298, 0.5844], ["O", 0.5643, 0.5159, 0.6685], ["O", 0.5678, 0.3818, 0.5966], ["O", 0.2857, 0.2901, 0.9466], ["B", 0.4748, 0.905, 0.6899], ["B", 0.8792, 0.0667, 0.8686], ["O", 0.9951, 0.8297, 0.59], ["O", 0.9223, 0.8546, 0.4597], ["O", 0.1412, 0.2336, 0.6482], ["B", 0.1015, 0.5513, 0.9594], ["B", 0.074, 0.4921, 0.8676], ["O", 0.8907, 0.3667, 0.4585], ["O", 0.3413, 0.7785, 0.7294], ["B", 0.0828, 0.2348, 0.618], ["O", 0.8688, 0.02, 0.8361], ["O", 0.8976, 0.3271, 0.8418], ["O", 0.9557, 0.9791, 0.6255], ["B", 0.5327, 0.1451, 0.9568], ["B", 0.8435, 0.5842, 0.7074], ["O", 0.5967, 0.9109, 0.5993], ["O", 0.3992, 0.357, 0.6979], ["O", 0.6091, 0.1939, 0.5983], ["O", 0.5512, 0.2572, 0.4841], ["B", 0.6741, 0.733, 0.9545], ["B", 0.8784, 0.0334, 0.9346], ["O", 0.6803, 0.375, 0.6783], ["O", 0.5786, 0.7378, 0.6146], ["O", 0.6417, 0.1238, 0.4544], ["O", 0.9171, 0.8032, 0.7171], ["B", 0.4814, 0.9742, 0.792], ["O", 0.0559, 0.7063, 0.8186], ["O", 0.3185, 0.3624, 0.6391], ["B", 0.8085, 0.8691, 0.9591], ["Y", 0.2225, 0.8781, 0.6893], ["O", 0.8215, 0.6527, 0.6277], ["O", 0.7784, 0.2556, 0.802], ["Y", 0.7692, 0.2658, 0.7057], ["B", 0.3065, 0.4111, 0.77], ["O", 0.3274, 0.1411, 0.7944], ["O", 0.9409, 0.1037, 0.9496], ["B", 0.4985, 0.5911, 0.5138], ["O", 0.5683, 0.9558, 0.686], ["B", 0.1666, 0.9112, 0.7881], ["B", 0.0135, 0.6091, 0.4949], ["B", 0.417, 0.4199, 0.8529], ["O", 0.8845, 0.3579, 0.729], ["O", 0.92, 0.6107, 0.4803], ["O", 0.6896, 0.1871, 0.7522], ["B", 0.5371, 0.0403, 0.9003], ["O", 0.7566, 0.0933, 0.6965], ["O", 0.8941, 0.8547, 0.5235], ["B", 0.3175, 0.648, 0.523], ["O", 0.1915, 0.5082, 0.9539], ["O", 0.8908, 0.5408, 0.7356], ["O", 0.6064, 0.701, 0.8127], ["O", 0.8401, 0.9352, 0.5783], ["B", 0.2973, 0.7827, 0.7639], ["O", 0.7238, 0.5096, 0.9512], ["O", 0.9785, 0.2357, 0.6207], ["O", 0.0926, 0.7814, 0.7027], ["O", 0.7231, 0.1324, 0.5345], ["B", 0.7512, 0.5792, 0.9264], ["O", 0.7364, 0.0185, 0.6383], ["O", 0.4069, 0.339, 0.9885], ["O", 0.709, 0.5122, 0.6335], ["O", 0.1389, 0.8256, 0.9648], ["O", 0.3352, 0.3159, 0.7828], ["B", 0.3293, 0.4495, 0.6191], ["O", 0.4081, 0.5175, 0.8426], ["O", 0.7339, 0.5905, 0.7914], ["B", 0.901, 0.5002, 0.8985], ["B", 0.1811, 0.0937, 0.9295], ["O", 0.4992, 0.359, 0.8403], ["B", 0.2427, 0.5113, 0.5616], ["B", 0.2402, 0.7285, 0.8903], ["O", 0.711, 0.8328, 0.9617], ["B", 0.9966, 0.7684, 0.6946], ["B", 0.1425, 0.7282, 0.526], ["B", 0.9168, 0.8952, 0.6071], ["O", 0.827, 0.1781, 0.6477], ["B", 0.9327, 0.1711, 0.6448], ["O", 0.2633, 0.0059, 0.4959], ["O", 0.5894, 0.1611, 0.9877], ["B", 0.5665, 0.3717, 0.8138], ["O", 0.9142, 0.804, 0.8051], ["O", 0.5659, 0.0661, 0.9361], ["O", 0.7433, 0.8498, 0.7078], ["O", 0.8703, 0.0083, 0.8995], ["O", 0.5615, 0.8705, 0.5078], ["B", 0.5878, 0.2882, 0.5971], ["O", 0.7513, 0.7681, 0.7822], ["O", 0.7046, 0.7693, 0.4908], ["B", 0.9356, 0.4434, 0.7363]]}, "structure_after_r2scan": {"lattice_angstrom": [[13.113, 0.0, 0.0], [0.0, 13.113, 0.0], [0.0, 0.0, 37.052]], "sites_fractional": [["In", 0.0303, 0.9937, 0.4356], ["In", 0.2513, 0.2974, 0.4501], ["In", 0.97, 0.4757, 0.4392], ["In", 0.2942, 0.7553, 0.445], ["In", 0.4969, 0.9893, 0.436], ["In", 0.7369, 0.2296, 0.4378], ["In", 0.4973, 0.4755, 0.4406], ["In", 0.8166, 0.7242, 0.4568], ["Sb", 0.121, 0.3755, 0.3973], ["Sb", 0.3643, 0.1337, 0.4006], ["Sb", 0.1448, 0.8537, 0.3976], ["Sb", 0.3858, 0.6151, 0.3983], ["Sb", 0.6265, 0.3663, 0.3955], ["Sb", 0.8812, 0.1122, 0.3988], ["Sb", 0.6391, 0.8575, 0.4043], ["Sb", 0.8688, 0.6178, 0.3945], ["In", 0.9979, 0.244, 0.3542], ["In", 0.2549, 0.0036, 0.3549], ["In", 0.0005, 0.7479, 0.354], ["In", 0.2483, 0.5004, 0.3539], ["In", 0.4923, 0.2401, 0.3538], ["In", 0.7407, 0.9904, 0.3558], ["In", 0.5091, 0.7581, 0.3552], ["In", 0.7429, 0.4948, 0.3517], ["Sb", 0.125, 0.125, 0.3097], ["Sb", 0.375, 0.375, 0.3097], ["Sb", 0.125, 0.625, 0.3097], ["Sb", 0.375, 0.875, 0.3097], ["Sb", 0.625, 0.125, 0.3097], ["Sb", 0.875, 0.375, 0.3097], ["Sb", 0.625, 0.625, 0.3097], ["Sb", 0.875, 0.875, 0.3097], ["In", 0.0, 0.0, 0.2654], ["In", 0.25, 0.25, 0.2654], ["In", 0.0, 0.5, 0.2654], ["In", 0.25, 0.75, 0.2654], ["In", 0.5, 0.0, 0.2654], ["In", 0.75, 0.25, 0.2654], ["In", 0.5, 0.5, 0.2654], ["In", 0.75, 0.75, 0.2654], ["Sb", 0.125, 0.375, 0.2212], ["Sb", 0.375, 0.125, 0.2212], ["Sb", 0.125, 0.875, 0.2212], ["Sb", 0.375, 0.625, 0.2212], ["Sb", 0.625, 0.375, 0.2212], ["Sb", 0.875, 0.125, 0.2212], ["Sb", 0.625, 0.875, 0.2212], ["Sb", 0.875, 0.625, 0.2212], ["In", 0.0, 0.25, 0.177], ["In", 0.25, 0.0, 0.177], ["In", 0.0, 0.75, 0.177], ["In", 0.25, 0.5, 0.177], ["In", 0.5, 0.25, 0.177], ["In", 0.75, 0.0, 0.177], ["In", 0.5, 0.75, 0.177], ["In", 0.75, 0.5, 0.177], ["Sb", 0.125, 0.125, 0.1327], ["Sb", 0.375, 0.375, 0.1327], ["Sb", 0.125, 0.625, 0.1327], ["Sb", 0.375, 0.875, 0.1327], ["Sb", 0.625, 0.125, 0.1327], ["Sb", 0.875, 0.375, 0.1327], ["Sb", 0.625, 0.625, 0.1327], ["Sb", 0.875, 0.875, 0.1327], ["In", 0.9944, 0.0064, 0.0882], ["In", 0.2521, 0.2437, 0.0887], ["In", 0.9927, 0.5129, 0.0875], ["In", 0.2584, 0.7417, 0.0871], ["In", 0.4885, 0.01, 0.0904], ["In", 0.7464, 0.2531, 0.0901], ["In", 0.4861, 0.5172, 0.088], ["In", 0.7477, 0.7554, 0.0866], ["Sb", 0.1315, 0.3798, 0.0475], ["Sb", 0.3498, 0.1008, 0.0425], ["Sb", 0.1291, 0.8792, 0.0474], ["Sb", 0.3559, 0.6101, 0.0366], ["Sb", 0.6242, 0.3878, 0.0487], ["Sb", 0.8527, 0.1222, 0.0426], ["Sb", 0.6111, 0.8882, 0.0461], ["Sb", 0.8755, 0.6375, 0.0392], ["In", 0.9714, 0.275, 0.0132], ["In", 0.2422, 0.9351, 0.9846], ["In", 0.0041, 0.7754, 0.9966], ["In", 0.2085, 0.3654, 0.9771], ["In", 0.4849, 0.2515, 0.0206], ["In", 0.6887, 0.0378, 0.9978], ["In", 0.4886, 0.7543, 0.0048], ["In", 0.758, 0.4887, 0.002], ["B", 0.4464, 0.7356, 0.7162], ["O", 0.427, 0.04, 0.8871], ["O", 0.4052, 0.3524, 0.463], ["O", 0.3842, 0.8429, 0.9707], ["O", 0.2107, 0.4152, 0.748], ["O", 0.0569, 0.2628, 0.9642], ["O", 0.5563, 0.5257, 0.4867], ["Y", 0.5539, 0.5425, 0.604], ["O", 0.8958, 0.1219, 0.5335], ["B", 0.4508, 0.2903, 0.4884], ["O", 0.8502, 0.8015, 0.6269], ["O", 0.9059, 0.1809, 0.8643], ["O", 0.5496, 0.9333, 0.7623], ["Y", 0.4304, 0.5083, 0.695], ["O", 0.2581, 0.4571, 0.5906], ["O", 0.4425, 0.8036, 0.9095], ["B", 0.236, 0.1696, 0.5834], ["O", 0.0698, 0.6997, 0.5037], ["O", 0.0738, 0.8813, 0.7932], ["B", 0.8179, 0.8739, 0.544], ["B", 0.0314, 0.1863, 0.9412], ["O", 0.2891, 0.1545, 0.5523], ["O", 0.3788, 0.9559, 0.7819], ["O", 0.8797, 0.3841, 0.9844], ["O", 0.0785, 0.9415, 0.556], ["B", 0.8981, 0.2839, 0.4861], ["B", 0.3673, 0.261, 0.953], ["O", 0.9862, 0.088, 0.6618], ["B", 0.2983, 0.2231, 0.7873], ["B", 0.0249, 0.9948, 0.648], ["B", 0.3439, 0.3068, 0.6694], ["B", 0.0706, 0.8395, 0.5665], ["O", 0.5384, 0.5731, 0.548], ["B", 0.8267, 0.8297, 0.7888], ["B", 0.7787, 0.0689, 0.6571], ["B", 0.2416, 0.1868, 0.6457], ["O", 0.2704, 0.7443, 0.6452], ["Y", 0.4399, 0.5997, 0.7909], ["B", 0.6594, 0.4378, 0.6589], ["O", 0.2544, 0.0852, 0.8986], ["B", 0.053, 0.9968, 0.5276], ["O", 0.5957, 0.4651, 0.7936], ["O", 0.3195, 0.5946, 0.5545], ["O", 0.1492, 0.7773, 0.5531], ["B", 0.6847, 0.2271, 0.777], ["O", 0.7564, 0.7019, 0.9352], ["O", 0.6012, 0.2874, 0.7811], ["O", 0.2681, 0.1728, 0.489], ["O", 0.8071, 0.2285, 0.4931], ["O", 0.4044, 0.5077, 0.6267], ["O", 0.2052, 0.0008, 0.7862], ["O", 0.4831, 0.078, 0.483], ["B", 0.8127, 0.3311, 0.8099], ["O", 0.1775, 0.057, 0.9584], ["Y", 0.6778, 0.9813, 0.7331], ["O", 0.7723, 0.4256, 0.8045], ["B", 0.7984, 0.5425, 0.6407], ["B", 0.307, 0.0282, 0.7833], ["O", 0.9685, 0.6921, 0.6583], ["O", 0.0522, 0.2172, 0.8309], ["O", 0.2031, 0.3927, 0.492], ["O", 0.8014, 0.9326, 0.7842], ["B", 0.6572, 0.8285, 0.509], ["O", 0.3844, 0.8954, 0.5253], ["O", 0.4845, 0.7902, 0.5627], ["Y", 0.6807, 0.0255, 0.5814], ["O", 0.0872, 0.6569, 0.9568], ["B", 0.6077, 0.9624, 0.8395], ["B", 0.1159, 0.254, 0.8044], ["O", 0.8378, 0.5147, 0.6732], ["O", 0.0732, 0.5211, 0.4857], ["B", 0.7854, 0.9956, 0.815], ["B", 0.5808, 0.7711, 0.8334], ["B", 0.6976, 0.6803, 0.7901], ["O", 0.9844, 0.5235, 0.872], ["O", 0.353, 0.3508, 0.8646], ["O", 0.0838, 0.3032, 0.775], ["B", 0.9359, 0.8759, 0.4916], ["B", 0.1573, 0.7321, 0.946], ["O", 0.8401, 0.5799, 0.9015], ["O", 0.1663, 0.5133, 0.5391], ["B", 0.8885, 0.7062, 0.6359], ["O", 0.9874, 0.251, 0.5018], ["B", 0.5562, 0.1469, 0.4749], ["O", 0.9121, 0.8546, 0.9622], ["O", 0.3203, 0.9346, 0.9235], ["B", 0.4189, 0.7623, 0.876], ["B", 0.1132, 0.3823, 0.7519], ["O", 0.3855, 0.936, 0.6824], ["O", 0.2166, 0.8419, 0.7554], ["O", 0.3041, 0.2098, 0.6737], ["O", 0.3272, 0.7187, 0.7857], ["O", 0.605, 0.7164, 0.9706], ["B", 0.3411, 0.929, 0.4942], ["B", 0.9364, 0.4364, 0.9587], ["O", 0.2172, 0.2329, 0.8127], ["O", 0.2372, 0.7174, 0.9233], ["B", 0.6979, 0.4898, 0.7932], ["O", 0.1446, 0.7047, 0.869], ["B", 0.4763, 0.8476, 0.5323], ["O", 0.0078, 0.5041, 0.9721], ["O", 0.2523, 0.7009, 0.5065], ["O", 0.6032, 0.9913, 0.8778], ["B", 0.8006, 0.1509, 0.5205], ["O", 0.1133, 0.3927, 0.869], ["O", 0.0993, 0.1583, 0.9138], ["B", 0.2207, 0.0791, 0.4788], ["O", 0.5016, 0.7927, 0.6918], ["B", 0.1132, 0.6537, 0.838], ["B", 0.953, 0.2421, 0.8394], ["O", 0.1169, 0.9619, 0.6571], ["B", 0.1525, 0.4701, 0.5057], ["O", 0.3707, 0.8884, 0.4611], ["O", 0.3983, 0.2626, 0.519], ["B", 0.3852, 0.8548, 0.934], ["O", 0.7164, 0.8842, 0.5339], ["O", 0.1274, 0.5503, 0.8367], ["O", 0.3231, 0.7297, 0.8676], ["O", 0.0393, 0.4311, 0.7337], ["B", 0.2713, 0.6607, 0.6619], ["B", 0.5519, 0.7978, 0.5913], ["O", 0.9214, 0.4279, 0.9228], ["O", 0.6906, 0.0239, 0.8232], ["O", 0.4198, 0.6382, 0.5032], ["B", 0.9859, 0.1606, 0.5209], ["O", 0.4892, 0.7472, 0.8498], ["B", 0.3372, 0.0204, 0.9025], ["O", 0.2799, 0.1406, 0.615], ["O", 0.7949, 0.6656, 0.7045], ["B", 0.3196, 0.1965, 0.5216], ["Y", 0.2213, 0.2763, 0.8758], ["O", 0.6387, 0.8526, 0.8374], ["Y", 0.6654, 0.8403, 0.6526], ["O", 0.0694, 0.0999, 0.5248], ["O", 0.4803, 0.6474, 0.7306], ["O", 0.1495, 0.0881, 0.4534], ["O", 0.4349, 0.1861, 0.9423], ["O", 0.8142, 0.0058, 0.9553], ["O", 0.0091, 0.9529, 0.4961], ["O", 0.3793, 0.4759, 0.7552], ["B", 0.8249, 0.7668, 0.7079], ["B", 0.0206, 0.7951, 0.8018], ["O", 0.5105, 0.9782, 0.8232], ["O", 0.282, 0.5809, 0.6804], ["O", 0.1394, 0.211, 0.5827], ["O", 0.579, 0.4984, 0.6668], ["O", 0.5657, 0.3628, 0.5957], ["O", 0.2766, 0.2762, 0.9355], ["B", 0.4789, 0.9025, 0.6868], ["B", 0.8844, 0.0796, 0.8644], ["O", 0.9955, 0.8068, 0.5874], ["O", 0.9158, 0.8532, 0.4571], ["O", 0.1406, 0.2149, 0.6465], ["B", 0.0949, 0.5498, 0.9584], ["B", 0.0771, 0.484, 0.8598], ["O", 0.8864, 0.3573, 0.4615], ["O", 0.3475, 0.7716, 0.7238], ["B", 0.0878, 0.2149, 0.615], ["O", 0.8707, 0.0254, 0.8335], ["O", 0.9065, 0.3268, 0.8263], ["O", 0.9557, 0.9542, 0.624], ["B", 0.5194, 0.1322, 0.953], ["B", 0.8445, 0.572, 0.7041], ["O", 0.5936, 0.8923, 0.5987], ["O", 0.4017, 0.3515, 0.6937], ["O", 0.6098, 0.1755, 0.5967], ["O", 0.5467, 0.2519, 0.4825], ["B", 0.6916, 0.7542, 0.9574], ["B", 0.8814, 0.0594, 0.932], ["O", 0.6865, 0.3486, 0.6727], ["O", 0.5789, 0.719, 0.6135], ["O", 0.6337, 0.1183, 0.4521], ["O", 0.9262, 0.7909, 0.7101], ["B", 0.4844, 0.9579, 0.7885], ["O", 0.0667, 0.706, 0.8114], ["O", 0.3109, 0.3526, 0.6367], ["B", 0.8211, 0.8961, 0.9594], ["Y", 0.2283, 0.8695, 0.6839], ["O", 0.8313, 0.6255, 0.622], ["O", 0.7691, 0.2419, 0.7994], ["Y", 0.7738, 0.2453, 0.7026], ["B", 0.3103, 0.3996, 0.7585], ["O", 0.3349, 0.1291, 0.781], ["O", 0.9406, 0.1342, 0.9468], ["B", 0.5094, 0.5767, 0.514], ["O", 0.5732, 0.9513, 0.6841], ["B", 0.167, 0.9048, 0.7792], ["B", 0.0212, 0.6146, 0.4915], ["B", 0.4179, 0.4051, 0.8435], ["O", 0.8772, 0.3456, 0.7283], ["O", 0.9255, 0.6132, 0.4788], ["O", 0.6934, 0.1619, 0.749], ["B", 0.5277, 0.0248, 0.8975], ["O", 0.7677, 0.0747, 0.693], ["O", 0.8871, 0.8322, 0.5201], ["B", 0.334, 0.6448, 0.5229], ["O", 0.1807, 0.5008, 0.9511], ["O", 0.892, 0.5289, 0.7325], ["O", 0.6065, 0.6912, 0.8094], ["O", 0.841, 0.9129, 0.5763], ["B", 0.2994, 0.7735, 0.7576], ["O", 0.7343, 0.5244, 0.9502], ["O", 0.9829, 0.2136, 0.615], ["O", 0.1012, 0.7665, 0.6947], ["O", 0.7162, 0.1096, 0.5313], ["B", 0.7737, 0.5993, 0.9297], ["O", 0.738, 0.9972, 0.6356], ["O", 0.3806, 0.3191, 0.9834], ["O", 0.7171, 0.486, 0.6285], ["O", 0.1392, 0.822, 0.9622], ["O", 0.3396, 0.3058, 0.7721], ["B", 0.3286, 0.442, 0.6187], ["O", 0.4107, 0.5044, 0.8356], ["O", 0.7279, 0.5846, 0.7822], ["B", 0.9152, 0.5085, 0.8983], ["B", 0.1785, 0.0945, 0.9252], ["O", 0.4974, 0.3445, 0.8283], ["B", 0.2492, 0.5198, 0.5623], ["B", 0.2349, 0.715, 0.8861], ["O", 0.7253, 0.8555, 0.9649], ["B", 0.0044, 0.7512, 0.688], ["B", 0.1563, 0.7228, 0.5229], ["B", 0.9167, 0.8712, 0.6052], ["O", 0.8287, 0.1573, 0.6416], ["B", 0.9342, 0.1515, 0.6395], ["O", 0.2571, 0.9926, 0.4953], ["O", 0.5753, 0.154, 0.9836], ["B", 0.5632, 0.3641, 0.8019], ["O", 0.9161, 0.7958, 0.802], ["O", 0.552, 0.05, 0.9338], ["O", 0.751, 0.8403, 0.7056], ["O", 0.8767, 0.0304, 0.8972], ["O", 0.5553, 0.8571, 0.5083], ["B", 0.5875, 0.2696, 0.5964], ["O", 0.752, 0.7624, 0.7794], ["O", 0.6935, 0.7559, 0.4875], ["B", 0.9341, 0.4302, 0.7315]]}, "definitions": "The barrier for holes is the channel's valence edge less the insulator's, and that for electrons is the insulator's conduction edge less the channel's. By our own rule, the glass's valence edge passes over one filled level for every 20 anions, which in oxides usually puts it 0.2 to 0.7 eV under the highest, and with nitrogen can put it further. Its conduction edge passes over up to as many empty levels that are spread over fewer than ten atoms.", "notes_on_the_results": {"caveats": ["The channel has next to no gap in this calculation, and any that the real one has would lower the barrier for electrons."]}, "run_times": ["r²SCAN and HSE06 on the channel's crystal in our DFT code (8 atoms): 59 s on 16 vCPUs (AMD EPYC).", "melt, quench and vibrations of the glass with PET-MAD, 6 runs (125 atoms): 1,963 to 2,619 s each on 4 vCPUs (AMD EPYC).", "r²SCAN relaxation of the glass in our DFT code, 6 runs (125 atoms): 328 to 1,206 s each on 16 vCPUs (Intel Xeon).", "levels of the glass in our DFT code, once with HSE06 and twice with dielectric-dependent PBE0, 6 runs (125 atoms): 418 to 707 s each on 16 vCPUs (Intel Xeon).", "melt and quench of the insulator on the channel with PET-MAD, 10 runs (325 atoms): 1,484 to 2,326 s each on 16 vCPUs (AMD EPYC, Intel Xeon).", "r²SCAN relaxation of the stack in our DFT code, 10 runs (325 atoms): 506 to 1,696 s each on 16 vCPUs (AMD EPYC, Intel Xeon)."]}